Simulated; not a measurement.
{"formula": "LaTeO4Cl", "space_group": "C2/m", "property": "relaxed structure and formation energy", "method": {"name": "r²SCAN", "program": "dft", "known_error": "On oxides and halides in our tests, it missed measured formation enthalpies by 0.07 eV per atom and volumes by 1% on average. Its competing phases and elements may have used any of our builds. Put on one zero, their energies agreed within 0.13 meV per atom in nine of ten, but about one magnetic run in fifty ended in another state."}, "notes": ["The values with spin–orbit coupling rest on a further run, with no atom moved. All the others leave it out.", "The hull is built from a list of measured and predicted phases of these elements, in the same method. Most of those were relaxed by a learned potential and then loosely by DFT, which in a few left the potential's cell as it was.", "A label such as O1 counts that element's sites, in the structure's order.", "The formation energy is relative to double hcp La, trigonal Te, Cl₂ molecules and O₂ molecules.", "Our list of phases has no other structure of this formula, so none was compared.", "The gap in r²SCAN is typically 20 to 30% too narrow, by our tests."], "values": {"formation_energy_eV_per_atom": -1.988, "energy_above_hull_meV_per_atom": 100, "cohesive_energy_eV_per_atom": 4.68, "band_gap_eV": 2.78, "gap_is_direct": true, "least_direct_gap_eV": 2.78, "density_g_per_cm3": 4.35, "volume_Å3_per_atom": 19.97, "magnetic_order": "none", "formation_energy_with_spin_orbit_eV_per_atom": -1.98, "band_gap_with_spin_orbit_eV": 2.78, "least_direct_gap_with_spin_orbit_eV": 2.78, "dimensions_of_bonding": 3, "is_polar": false, "nearest_neighbours_Å": {"Te–O": 1.8, "La–O": 2.42, "La–Cl": 2.86}, "neighbours": {"La": "6 O at 2.42 to 2.73 Å and 2 Cl at 2.86 and 2.89 Å [LaO₆Cl₂ triangular dodecahedron]", "Te": "4 O (2 at 1.80 and 2 at 1.83 Å) [TeO₄ tetrahedron, angles 98 to 112°]", "Cl": "2 La at 2.86 and 2.89 Å (106° apart)", "O1": "1 Te at 1.80 Å and 1 La at 2.42 Å", "O2": "1 Te at 1.80 Å and 1 La at 2.45 Å", "O3": "1 Te at 1.83 Å and 2 La at 2.44 and 2.73 Å"}, "lowest_mixture_of_other_formulas": [{"formula": "La3TeO6Cl3", "space_group": "P6_3/m", "share_of_atoms": 0.619, "formation_energy_eV_per_atom": -2.8, "structure_is_by_analogy": true}, {"formula": "TeO3", "space_group": "R-3c", "share_of_atoms": 0.381, "formation_energy_eV_per_atom": -0.932, "structure_is_from": "the Materials Project"}], "energy_above_that_mixture_meV_per_atom": 100}, "structure": {"cell": {"a": 10.713, "b": 7.584, "c": 7.182, "beta": 106.59}, "sites": [["La", "4i", 0.223, 0, 0.1256], ["Te", "4i", 0.364, 0, 0.7355], ["Cl", "4i", 0.014, 0, 0.7671], ["O", "4i", 0.2933, 0, 0.4765], ["O", "4i", 0.4609, 0, 0.1999], ["O", "8j", 0.1979, 0.3184, 0.1482]], "relaxed_in": "r²SCAN", "before_relaxation": {"source": "a calculated one from the Alexandria database", "space_group": "C2/m", "cell": {"a": 10.769, "b": 7.649, "c": 7.251, "beta": 106.69}, "sites": [["La", "4i", 0.2225, 0, 0.1265], ["Te", "4i", 0.3629, 0, 0.7343], ["Cl", "4i", 0.0135, 0, 0.7717], ["O", "4i", 0.2907, 0, 0.4741], ["O", "4i", 0.4604, 0, 0.2023], ["O", "8j", 0.1995, 0.3176, 0.1484]]}}, "notes_on_the_results": {"notes": ["DFT reaches this structure both by itself and after a learned potential has taken the relaxation's first steps. No distortion of lower symmetry was looked for, except any that an order of spins or orbitals brings, so the crystal may be unstable against one.", "Through its 2 Cl and 6 O, La shares edges with 3 La and 1 Te, and corners with 4 Te. Through its 4 O, Te shares an edge with 1 La, and corners with 4 La.", "No moments survive from a start with parallel spins.", "The band gap is direct, at Γ."]}, "run_times": {"relaxation_and_ground_state": ["The learned potential PET-MAD, first guess at the structure, which DFT may not use (14 atoms): 12 s on 4 vCPUs (AMD EPYC).", "r²SCAN single point, 4 runs (14 atoms): from 13 s (24 k-points) to 22 s (144 k-points) on 4 vCPUs (Intel Xeon), summing to 66 s.", "r²SCAN relaxation, 2 runs (14 atoms): 13 s (24 k-points, 5 steps) and 20 s (30 k-points, 7 steps) on 4 vCPUs (Intel Xeon).", "r²SCAN single point with band energies (14 atoms, 30 k-points, bands at 78 k-points): 9 s on 16 vCPUs (Intel Xeon).", "r²SCAN single point with band energies (14 atoms, 30 k-points, bands at 22 k-points): 20 s on 4 vCPUs (Intel Xeon).", "r²SCAN+SOC single point with band energies (14 atoms, 24 k-points, bands at 11 k-points): 13 s on 16 vCPUs (Intel Xeon).", "Together these used 15 vCPU-minutes."]}}